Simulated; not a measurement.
{"formula": "LaRh(BO3)2", "space_group": "R-3", "property": "band gap under pressure", "method": {"name": "r²SCAN, from cells of slightly less and more volume with the shape and atoms relaxed, at 0 K", "program": "dft", "known_error": "In our tests of r²SCAN on nine mostly stiff crystals without moments, the gap's dE/d ln V was on average 1.0 eV from the measured one and its dE/dP 7 meV per GPa, though a soft crystal's error per GPa can be many times that."}, "notes": ["The remaining notes are on the crystal's structure and ground state.", "In our tests on compounds of Rh, Ir, Pd, Pt or Au with oxygen or a halogen, the gap in r²SCAN was typically 30 to 50% narrower than HSE06's, which may itself be too wide."], "values": {"gap_slope_with_pressure_meV_per_GPa": 13.5, "gap_slope_with_log_volume_eV": -2.13, "least_direct_gap_slope_with_log_volume_eV": -2.37, "hydrostatic_bulk_modulus_GPa": 157}, "structure": {"cell": {"a": 4.892, "c": 16.406}, "sites": [["La", "3a", 0, 0, 0], ["Rh", "3b", 0, 0, 0.5], ["B", "6c", 0, 0, 0.2349], ["O", "18f", 0.0381, 0.2979, 0.2398]], "relaxed_in": "r²SCAN", "starting_structure": "a calculated one from the Alexandria database"}, "ground_state": {"method": "r²SCAN", "program": "dft", "energy_above_hull_meV_per_atom": 43, "band_gap_eV": 2.23, "magnetic_order": "none"}, "notes_on_the_results": {"notes": ["With 2% less and more volume (steps of 0.02 in ln V), and the shape and atoms relaxed, the pressure changes by +3.27 and −3.02 GPa, which is a bulk modulus of 157 GPa. Each 1% of volume changes a by 0.18% and c by 0.63%.", "The r²SCAN gap changes by +42 meV when squeezed and by −43 meV when stretched, so dE/d ln V is −2.13 eV and dE/dP is 13.5 meV per GPa.", "The least direct gap changes by +47 meV when squeezed and by −48 meV when stretched, so its dE/d ln V is −2.37 eV and its dE/dP is 15.1 meV per GPa."]}, "run_times": {"this_property": ["r²SCAN relaxation in a fixed cell, 5 runs (10 atoms, 432 k-points): from 7 s (1 step) to 15 s (4 steps) on 16 vCPUs (AMD EPYC), summing to 48 s.", "r²SCAN single point with band energies, 3 runs (10 atoms, bands at 51 k-points): from 7 s (98 k-points) to 7 s (81 k-points) on 4 vCPUs (AMD EPYC), summing to 21 s.", "Together these used 14 vCPU-minutes."]}}